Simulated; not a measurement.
{"formula": "Ta2NiGa3", "space_group": "P6_3/mmc", "property": "optical response and colour of a metal", "method": {"name": "r²SCAN", "program": "dft", "known_error": "In our tests on 21 metals, its reflectance near 633 nm missed the measured one by 4 percentage points in the median, but by 19 to 28 in copper, TiN and AuAl₂, and in an earlier test by 38 in VN."}, "notes": ["The spectrum is that of independent particles, without local fields or spin–orbit coupling. The free electrons' damping isn't calculated, but taken as 0.1 eV. The transitions between bands are smeared by 0.1 eV, and their lifetimes, which would smooth peaks and dips, are left out.", "A reflectance is a flat surface's at normal incidence, and the colour is that of its mirror reflection in daylight. They and ε are means over polarisations. The film is free-standing and has that mean ε, and the sunlight is AM1.5G. The sphere is far smaller than the wavelength, and a value for a range is a mean over photon energy. The dip is the lowest clear local minimum from 390 to 750 nm, and its place is only rough.", "The lowest plasmon is taken as the first energy at which ε₁ rises through zero with an ε₂ under 2, or under 5 if that zero is sharp. The strongest peak of energy loss can lie far higher. Over 8 eV ε₁ often grazes zero, so the plasmon can be many eV wide, and another zero could have counted. Its energy hasn't been tested against measurement."], "values": {"unscreened_plasma_energy_of_free_electrons_eV": 3.16, "least_unscreened_plasma_energy_over_polarisations_eV": 2.47, "polarisation_of_plasmon_and_onset": "along c", "lowest_plasmon_eV": 19.13, "interband_onset_eV": null, "reflectance_percent": {"450 nm": 49, "550 nm": 51, "633 nm": 48, "650 nm": 47}, "permittivity_at_633_nm": {"ε1": 8.7, "ε2": 18}, "dip_in_reflectance": {"wavelength_nm": 660, "reflectance_percent": 47}, "interband_ε2": {"0.5 eV": 48, "0.75 eV": 52, "1 eV": 43, "1.25 eV": 29, "1.5 eV": 21, "2 eV": 19, "3 eV": 16, "5 eV": 12}, "colour_CIELAB": {"L*": 76, "a*": -3, "b*": 1, "C*": 3}, "sunlight_absorbed_by_an_opaque_piece_percent": 46, "daylight_through_a_10_nm_film_percent": 21, "width_of_hyperbolic_range_eV": 0.0, "absorption_of_a_small_sphere_in_water_um2_per_um3": {"400 to 700 nm": 12, "700 to 1350 nm": 5.1}, "mean_interband_ε2_from_800_to_2500_nm": 39}, "structure": {"cell": {"a": 5.047, "c": 7.814}, "sites": [["Ta", "4f", "1/3", "2/3", 0.0672], ["Ni", "2a", 0, 0, 0], ["Ga", "6h", 0.8314, 0.6628, 0.25]], "relaxed_in": "r²SCAN", "starting_structure": "a calculated one from the Alexandria database"}, "ground_state": {"method": "r²SCAN", "program": "dft", "energy_above_hull_meV_per_atom": 0, "magnetic_order": "none"}, "notes_on_the_results": {"notes": ["The free electrons' plasma energy is 3.16 eV (2.5 across c and 4.2 along c). The plasmon is given for light polarised along c, where the crystal conducts best. That polarisation's ε₁ first rises through zero at 0.50 eV, but with an ε₂ of 68 that is too damped to count as a plasmon. The lowest zero that is sharp, or has little loss, is the plasmon at 19.13 eV.", "Up to 8 eV, the mean ε₂ of the transitions between bands has local peaks of 54 at 0.6 eV and 14 at 5.6 eV. For light polarised along c, the ε₂ of the transitions between bands is already over 1 at 0.3 eV, the lowest energy that is looked at, so no onset is given. A clear window, in which it stays under 1 just above the plasmon, is looked for only where the plasmon lies under 5 eV.", "At 633 nm, depending on the polarisation, it reflects 47% across c and 49% along c, a contrast of 3 points by the unrounded values.", "The absorption of a small sphere of it in water has no strong, clear peak between 0.5 and 5 eV, but rises to 34 μm² per μm³ by 5 eV. The sphere's plasmon needs ε₁ near −3.5 and a small ε₂.", "From 0.69 eV to 1.56 eV, ε₁ is negative for one polarisation and positive for another, and that is the widest of several such stretches. But to count as hyperbolic it has to be larger in size than ε₂ in both, and no such range is 0.05 eV wide. Within that stretch it comes nearest at 1.47 eV, where ε is 7.9 + 24i across c and −4.6 + 14i along c."]}, "run_times": {"this_property": ["r²SCAN single point with independent-particle optics (12 atoms, 486 k-points, 168 bands, k·p interpolation between the k-points): 1.9 min on 4 vCPUs (AMD EPYC)."]}}